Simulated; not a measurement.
{"formula": "Cs2YGaI6", "space_group": "Fm-3m", "property": "spin–orbit splittings at the band edges", "method": {"name": "r²SCAN with spin–orbit coupling", "program": "dft", "known_error": "In our tests on 11 semiconductors with no atom heavier than tellurium, r²SCAN's split-off energies were typically 5% under the measured ones (in Carrier and Wei, arXiv:cond-mat/0403409), while its gaps are usually too narrow, and its spin splittings have had only one test against measurement (Sakano et al., arXiv:1205.3005)."}, "notes": ["The bands, and so the gap, were made self-consistent with spin–orbit coupling, with no atom moved.", "The crystal has an inversion, which with time reversal keeps every level twofold, so no band's spins are split.", "The remaining notes are on the crystal's structure and ground state.", "The gap of a halide in r²SCAN+rVV10 is typically 25 to 35% too narrow, by our tests."], "structure": {"cell": {"a": 12.218}, "sites": [["Cs", "8c", 0.25, 0.25, 0.25], ["Y", "4a", 0, 0, 0], ["Ga", "4b", 0.5, 0.5, 0.5], ["I", "24e", 0.2454, 0, 0]], "relaxed_in": "r²SCAN+rVV10", "starting_structure": "a calculated one from the Alexandria database"}, "values": {"r²SCAN_gap_without_the_coupling_eV": 2.8, "r²SCAN_gap_with_the_coupling_eV": 2.72, "valence_top_at": "L", "conduction_bottom_at": "L", "valence_spin_splitting_meV": 0, "valence_spin_splitting_coefficient_α_eV_Å": 0, "conduction_spin_splitting_meV": 0, "conduction_spin_splitting_coefficient_α_eV_Å": 0}, "ground_state": {"method": "r²SCAN+rVV10", "program": "dft", "energy_above_hull_meV_per_atom": 57, "magnetic_order": "none"}, "notes_on_the_results": {"notes": ["Without the coupling, the conduction edge at L has three levels within 246 meV. With it, the second pair of levels there lies 244 meV higher than the first, and the third 258 meV higher. The closest fit to one threefold level has a split-off energy of 23 meV. That doesn't count as a value, since unrelated levels can fit so small an energy by chance.", "Without the coupling, the valence edge isn't a threefold level that lies clear of the other bands, so it gets no split-off energy."]}, "run_times": {"this_property": ["r²SCAN single point, 2 runs (10 atoms): 10 s (3×3×3 k-mesh) and 12 s (5×5×5 k-mesh) on 4 vCPUs (Intel Xeon).", "r²SCAN single point with band energies, 2 runs (10 atoms, 3×3×3 k-mesh): 18 s (bands at 12 k-points) and 33 s (bands at 22 k-points) on 4 vCPUs (Intel Xeon).", "r²SCAN+SOC single point with band energies (10 atoms, 3×3×3 k-mesh, with a search for the band edges over many further k-points): 5 s on 16 vCPUs (AMD EPYC).", "Together these used 6.2 vCPU-minutes."]}}